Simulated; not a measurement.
{"formula": "MgAgAu2", "space_group": "Fm-3m", "property": "orbital make-up of the electronic states", "method": {"name": "r²SCAN, with Löwdin's projections of the states", "program": "our DFT code", "known_error": "In our tests on 61 crystals, our DFT code and VASP agreed within 0.05 eV on a centre and 1 point on a share nine times in ten, but another choice of orbitals often changes a share by 10 to 60% of itself, and typically moves a centre by 0.1 eV, or by 0.3 for an early metal's d and 0.7 for a metal's p."}, "notes": ["Our DFT code projects the states on free atoms' orbitals, made orthogonal by Löwdin's method, and our own script averages over energy, so counts and shares are approximate.", "A shell's centre is the mean energy of the middle 80% of its filled states, over all its element's atoms, and its marks are the means around their 10% and 90% points. Its count includes its share of the bonds, so a formally empty shell has one too.", "Energies are from the Fermi level, and states are counted down to −12 eV. A shell may have gaps between its marks, so its centre is a mean and needn't be a level. Weight in a distant band can pull a mark far out, and the centre too.", "Densities of states are of both spins, and are converged to about 5%, except beside narrow peaks and in dips. Those at the Fermi level are averaged over about 0.1 eV, so beside a steep edge they take in its tail.", "These states are calculated without spin–orbit coupling, which would split Au 5d."], "caution": "Some of these results are doubtful; see the notes after them.", "values": {"filled_shells": {"Ag 4d": {"electrons_per_atom": 9.9, "centre_eV": -4.78, "lower_mark_eV": -6.2, "upper_mark_eV": -3.2}, "Au 5d": {"electrons_per_atom": 9.8, "centre_eV": -4.62, "lower_mark_eV": -6.1, "upper_mark_eV": -3.2}}, "states_at_the_fermi_level_per_eV_per_atom": 0.27, "mean_states_per_eV_per_atom_in_ranges_from_the_fermi_level": {"−1.5 to 0 eV": 0.27, "−0.3 to 0 eV": 0.27, "0 to 0.3 eV": 0.26, "0 to 1.5 eV": 0.25}, "shares_at_the_fermi_level_percent": {"Au 5d": 9, "Ag 4d": 4, "the rest": 87}, "states_at_the_fermi_level_per_eV_per_atom_of_its_element": {"Ag 4d": 0.045, "Au 5d": 0.049}}, "structure": {"cell": {"a": 6.539}, "sites": [["Mg", "4a", 0, 0, 0], ["Ag", "4b", 0.5, 0.5, 0.5], ["Au", "8c", 0.25, 0.25, 0.25]], "relaxed_in": "r²SCAN", "starting_structure": "a calculated one from the Alexandria database"}, "ground_state": {"method": "r²SCAN", "program": "our DFT code", "energy_above_hull_meV_per_atom": 22, "magnetic_order": "none"}, "notes_on_the_results": {"notes": ["Within 1.5 eV of the Fermi level the density of states, per eV and atom and averaged over about 0.1 eV, is highest (0.28) at −0.50 eV. Within 1.5 eV of the Fermi level it is lowest (0.23) at +1.00 eV.", "The rest of the states lies in shells that aren't named, such as most elements' outer s, or in no orbital, as between the atoms. At the Fermi level it is so large that the named shells are a poor description. Most metals' empty p shells aren't projected on, so their neighbours' counts and shares take in part of that weight.", "The remaining notes are on the crystal's structure and ground state.", "Another structure of this formula, one from Alexandria in space group Pmmn, lies 20 meV per atom below the crystal."]}, "run_times": {"this_property": ["Our DFT code, r²SCAN single point with density of states (4 atoms, 10×10×10 k-mesh, 17×17×17 k-mesh for the density of states): 18 s on 4 vCPUs (Intel Xeon)."]}}